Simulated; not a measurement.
{"material": "amorphous SiO₂/largely crystalline HfO₂ with an oxide layer of V, at 3.6×10¹⁴ cations/cm²", "family": "thinner and thicker dipole layers between amorphous silica and largely crystalline hafnia", "design": {"dopant": "V", "codopant": null, "share": 50, "cations": 4}, "added_cations_1e14_per_cm2": {"V": 3.63}, "method": "Learned potentials made this structure. NEP89 quenched the two films, and PET-MAD relaxed them, and then, with every mass set to 25 u, melted the middle of the stack at 5000 K, held it at 3200 K for 4.5 ps, cooled it to 1400 K in 9 ps and then to 100 K, and relaxed it. r²SCAN at 500 eV (PAW, Γ point, dipole correction) then relaxed it for up to 12 steps, towards 0.12 eV/Å. Atoms tagged 0 stayed where the potentials put them, and those tagged 2 moved as one body. The undoped stacks' and crystalline oxides' values were calculated beforehand in the DFT code, with the same PAW files. A threshold shift is the vacuum step of a blank, which is the same stack with a layer of HfO₂, less this stack's. The blank's layer has as many cations as this one. What HSE06 adds to the blank is taken from a blank with eight. No cell was tested for whether bonds still join the silica to the hafnia.", "check_against_measurements": "At this dose the method failed its check. With La, Al and Y, mean shifts from the blank were 0.165 V off, where predicting no shift gives 0.166, though the three came out in the measured order. From the stack with no layer, which wasn't the check's zero, they were 0.05 V off. The measured values were interpolated or scaled from other doses, and the other elements and quantities are unchecked at this one. No measured shift was compared for V.", "limits": "There is no silicon channel, gate metal or fixed charge, and the layer was put at the interface by hand. The potentials have no explicit long-range electrostatics. PET-MAD's energies favour large dipoles more than r²SCAN's do, so it probably exaggerates differences between layers. The slab's free faces can set its gap. The melt's height is fixed by an assumed volume for each oxide, which the added thickness mostly repeats.", "note": "This is one small glass. Its step scatters from glass to glass by 0.6 to 1.2 V, depending on the layer, so only the mean of many is a prediction. A state's shares are as the DFT code divides it among the atoms, and another division would give other shares.", "zero_of_the_shifts": "The blank only adds HfO₂ to HfO₂, which should shift nothing, yet its vacuum step lies 0.21 ± 0.05 V from that of the stack with no layer, for an unknown cause. So the zero of these shifts is unsure by about that much, and those from the blank were mostly more negative than the measured ones. This layer's mean shift is negative from the blank and positive from the stack with no layer, so the calculation doesn't show which way it moves a threshold.", "threshold_shift_of_all_cells_V": {"mean": -0.183, "standard_error": 0.064, "cells": 127, "mean_from_the_stack_with_no_layer": 0.032}, "r2SCAN": {"vacuum_step_hafnia_less_silica_eV": -1.268, "slab_gap_eV": 2.177, "highest_filled_state_shares": {"O": 0.96, "Si": 0.0, "Hf": 0.04, "V": 0.0}, "lowest_empty_state_shares": {"O": 0.28, "Si": 0.0, "Hf": 0.04, "V": 0.68}, "threshold_shift_V": -0.061, "largest_force_left_eV_per_angstrom": 0.153, "dopants": {"V": {"effective_coordination_number": 3.85, "oxygen_bond_angstrom": 1.726, "share_of_its_oxygens_on_Si": 0.19, "share_of_its_oxygens_on_Hf": 0.69}}, "Si_O_Si_bridges": 44, "oxygens_on_one_Si": 8, "O_O_bonds": 0}, "structure_from_the_learned_potentials": {"cell_angstrom": [10.5, 10.5, 28.0], "elements": "O Si O O Si O O O Si O O O Si Si O O Si O O Si Si Si O O O O O O O Si Si O O Si O Si Si O Si O O O O O O O Si O O Si O Si O Si O Si O O O Si O O O Si O O Si Si O O O O O O Hf O O Hf O Hf O Hf O O Hf O O O O O O Hf O O Hf Hf O O Hf O Hf O O O O O O Hf Hf Hf O Hf O Hf Hf O Hf O O O O Hf O O O Hf Hf O O Hf O O O Hf O O Hf O O O Hf O O O O O O O O V V V V O O O O O", "tags": "11101001111001111000000001101101110011010000100011111010011010010000101122212222121121212211212111112211211111222112112211221221122212111222122111111111111111", "positions_angstrom": [[4.766, 7.424, 10.384], [1.052, 0.408, 13.421], [7.489, 7.726, 10.357], [5.727, 4.44, 7.265], [6.214, 7.104, 11.166], [9.86, 3.636, 5.866], [4.069, 10.345, 7.604], [7.502, 9.42, 14.163], [10.369, 10.323, 11.06], [6.855, 3.885, 9.629], [6.015, 7.868, 12.604], [3.89, 1.062, 5.262], [5.192, 7.603, 6.05], [6.044, 1.162, 11.047], [0.881, 5.399, 10.152], [3.326, 5.601, 8.947], [1.822, 6.222, 9.131], [2.062, 2.992, 5.614], [9.553, 6.292, 6.024], [6.739, 4.906, 8.423], [4.602, 10.347, 6.059], [10.162, 10.208, 6.492], [0.714, 2.523, 7.802], [4.682, 3.587, 5.178], [3.867, 2.398, 7.52], [4.821, 9.524, 14.153], [2.187, 0.952, 12.366], [0.279, 1.008, 5.694], [8.972, 2.399, 9.155], [8.398, 8.597, 9.35], [3.622, 2.554, 5.901], [2.292, 7.725, 9.592], [6.059, 6.254, 8.881], [6.221, 9.354, 13.201], [6.201, 0.14, 6.227], [4.479, 6.776, 8.894], [2.434, 8.464, 11.048], [0.404, 1.129, 10.241], [4.22, 1.172, 8.546], [3.064, 1.251, 9.701], [7.399, 4.626, 5.29], [4.439, 8.884, 5.352], [8.222, 4.952, 7.737], [5.248, 6.187, 5.255], [5.634, 1.092, 9.427], [1.017, 6.368, 7.731], [5.783, 4.693, 5.673], [9.318, 7.638, 8.359], [7.279, 3.826, 15.048], [0.007, 4.989, 11.464], [3.543, 9.648, 11.109], [3.306, 0.759, 11.246], [10.135, 0.342, 12.579], [8.778, 4.847, 6.19], [6.388, 10.31, 11.892], [7.301, 9.563, 6.729], [8.658, 9.953, 5.951], [10.439, 6.235, 12.496], [2.5, 7.431, 12.268], [10.303, 7.266, 7.115], [7.357, 2.104, 11.272], [10.142, 0.188, 8.046], [4.367, 7.405, 7.42], [8.132, 3.175, 10.309], [7.586, 9.566, 8.332], [0.325, 8.695, 6.461], [10.347, 1.604, 8.813], [0.586, 2.57, 6.186], [9.084, 4.277, 11.049], [6.732, 8.081, 6.327], [9.103, 9.639, 10.365], [1.705, 5.03, 14.318], [8.708, 9.613, 20.808], [5.208, 6.89, 21.007], [1.709, 8.365, 22.393], [5.064, 7.931, 16.394], [3.45, 1.969, 22.817], [10.455, 0.528, 21.287], [5.201, 4.361, 20.81], [10.455, 5.777, 21.294], [5.141, 0.892, 17.164], [5.21, 8.364, 22.398], [3.576, 5.63, 19.224], [6.445, 5.708, 19.115], [6.956, 0.526, 21.294], [4.81, 5.26, 17.087], [6.954, 1.966, 22.822], [10.115, 0.311, 19.068], [10.458, 9.66, 22.76], [1.706, 6.89, 21.005], [1.306, 9.407, 13.991], [2.02, 9.429, 18.568], [1.705, 1.641, 21.001], [9.82, 3.852, 14.361], [8.702, 3.113, 22.398], [1.893, 4.485, 18.739], [0.551, 8.229, 18.18], [3.395, 0.461, 19.119], [8.452, 8.298, 15.536], [4.754, 5.234, 14.209], [1.702, 3.112, 22.394], [6.961, 9.66, 22.77], [6.556, 5.646, 11.81], [6.918, 3.271, 17.731], [3.458, 7.22, 22.817], [6.462, 8.435, 18.559], [3.715, 8.404, 18.757], [5.074, 6.955, 18.286], [10.371, 6.495, 17.345], [5.351, 4.061, 18.673], [10.455, 1.966, 22.818], [3.456, 5.777, 21.292], [8.707, 6.891, 21.006], [3.341, 1.578, 17.07], [6.607, 5.403, 13.819], [8.705, 1.643, 21.005], [1.204, 7.27, 13.76], [3.116, 9.726, 16.524], [3.46, 9.663, 22.768], [10.459, 7.218, 22.821], [9.223, 2.069, 16.721], [8.416, 9.214, 18.61], [5.213, 9.611, 20.812], [5.206, 1.639, 21.008], [3.508, 3.082, 18.451], [8.709, 8.364, 22.395], [6.955, 5.776, 21.295], [8.568, 9.888, 16.828], [0.996, 1.744, 14.398], [3.455, 0.527, 21.291], [6.946, 4.409, 22.772], [1.712, 9.612, 20.807], [1.38, 0.678, 17.233], [5.202, 3.114, 22.396], [8.606, 7.451, 17.511], [0.213, 5.604, 19.132], [5.285, 10.098, 18.671], [8.697, 4.363, 20.814], [6.96, 7.216, 22.822], [1.703, 4.361, 20.811], [3.362, 5.012, 15.55], [10.448, 4.408, 22.768], [3.451, 4.412, 22.768], [0.612, 2.837, 18.489], [10.276, 7.388, 15.356], [7.062, 0.298, 19.201], [9.072, 4.808, 16.902], [1.751, 5.456, 16.997], [3.239, 3.044, 15.761], [8.114, 3.518, 16.503], [0.791, 3.499, 13.906], [3.928, 8.677, 15.423], [10.443, 1.48, 17.814], [2.899, 7.292, 15.07], [0.979, 9.174, 11.135], [4.627, 1.586, 11.742], [0.806, 3.714, 12.182], [7.369, 6.758, 14.943]]}, "structure_after_r2SCAN": {"cell_angstrom": [10.5, 10.5, 28.0], "elements": "O Si O O Si O O O Si O O O Si Si O O Si O O Si Si Si O O O O O O O Si Si O O Si O Si Si O Si O O O O O O O Si O O Si O Si O Si O Si O O O Si O O O Si O O Si Si O O O O O O Hf O O Hf O Hf O Hf O O Hf O O O O O O Hf O O Hf Hf O O Hf O Hf O O O O O O Hf Hf Hf O Hf O Hf Hf O Hf O O O O Hf O O O Hf Hf O O Hf O O O Hf O O Hf O O O Hf O O O O O O O O V V V V O O O O O", "tags": "11101001111001111000000001101101110011010000100011111010011010010000101122212222121121212211212111112211211111222112112211221221122212111222122111111111111111", "positions_angstrom": [[4.736, 7.595, 10.296], [1.142, 0.67, 13.402], [7.478, 7.791, 10.332], [5.727, 4.44, 7.265], [6.164, 7.23, 11.081], [9.86, 3.636, 5.866], [4.069, 10.345, 7.604], [7.217, 9.867, 14.009], [10.352, 10.351, 11.135], [6.866, 3.884, 9.628], [5.962, 7.97, 12.581], [3.89, 1.062, 5.262], [5.192, 7.603, 6.05], [6.036, 1.223, 10.943], [0.861, 5.413, 10.184], [3.283, 5.682, 9.029], [1.765, 6.281, 9.17], [2.062, 2.992, 5.614], [9.553, 6.292, 6.024], [6.739, 4.906, 8.423], [4.602, 10.347, 6.059], [10.162, 10.208, 6.492], [0.714, 2.523, 7.802], [4.682, 3.587, 5.178], [3.867, 2.398, 7.52], [4.542, 9.859, 13.803], [2.165, 1.253, 12.271], [0.279, 1.008, 5.694], [8.979, 2.397, 9.152], [8.425, 8.628, 9.343], [3.622, 2.554, 5.901], [2.117, 7.823, 9.608], [6.032, 6.225, 8.942], [5.999, 9.55, 13.037], [6.201, 0.14, 6.227], [4.479, 6.776, 8.894], [2.39, 8.527, 11.057], [0.409, 1.093, 10.242], [4.22, 1.172, 8.546], [3.058, 1.326, 9.664], [7.399, 4.626, 5.29], [4.439, 8.884, 5.352], [8.222, 4.952, 7.737], [5.248, 6.187, 5.255], [5.653, 1.172, 9.34], [1.017, 6.368, 7.731], [5.783, 4.693, 5.673], [9.318, 7.638, 8.359], [7.267, 4.394, 14.791], [-0.047, 5.062, 11.499], [3.419, 9.771, 11.09], [3.292, 0.894, 11.213], [10.181, 0.417, 12.655], [8.778, 4.847, 6.19], [6.258, 10.263, 11.601], [7.301, 9.563, 6.729], [8.658, 9.953, 5.951], [10.236, 6.419, 12.348], [2.538, 7.481, 12.246], [10.303, 7.266, 7.115], [7.38, 2.083, 11.246], [10.142, 0.188, 8.046], [4.367, 7.405, 7.42], [8.145, 3.178, 10.306], [7.586, 9.566, 8.332], [0.325, 8.695, 6.461], [10.347, 1.604, 8.813], [0.586, 2.57, 6.186], [9.095, 4.261, 11.047], [6.732, 8.081, 6.327], [9.127, 9.65, 10.389], [1.569, 5.638, 14.105], [8.448, 10.344, 20.579], [4.949, 7.621, 20.779], [1.45, 9.095, 22.164], [4.656, 8.631, 16.138], [3.191, 2.699, 22.588], [10.196, 1.259, 21.058], [4.942, 5.092, 20.582], [10.196, 6.508, 21.065], [4.84, 1.631, 16.86], [4.951, 9.094, 22.169], [3.314, 6.328, 18.993], [6.176, 6.436, 18.888], [6.697, 1.257, 21.066], [4.575, 5.977, 16.878], [6.695, 2.697, 22.593], [9.869, 0.95, 18.883], [10.199, 10.39, 22.532], [1.447, 7.62, 20.776], [1.666, 9.752, 13.999], [1.775, 10.136, 18.356], [1.446, 2.371, 20.772], [10.116, 4.09, 14.836], [8.443, 3.844, 22.169], [1.644, 5.148, 18.534], [0.439, 8.862, 17.875], [3.15, 1.221, 18.861], [8.232, 8.854, 15.393], [4.59, 5.63, 14.103], [1.443, 3.843, 22.166], [6.702, 10.39, 22.542], [6.463, 5.784, 11.73], [6.621, 3.985, 17.471], [3.198, 7.951, 22.588], [6.192, 9.182, 18.218], [3.486, 9.147, 18.544], [4.816, 7.691, 18.028], [10.17, 7.137, 17.143], [5.088, 4.791, 18.454], [10.195, 2.696, 22.589], [3.197, 6.508, 21.063], [8.448, 7.621, 20.778], [3.017, 2.218, 16.778], [6.421, 5.962, 13.738], [8.446, 2.374, 20.776], [1.007, 7.518, 13.541], [2.858, 10.448, 16.304], [3.201, 10.393, 22.54], [10.2, 7.948, 22.593], [8.888, 2.644, 16.638], [8.136, 9.919, 18.386], [4.954, 10.342, 20.583], [4.947, 2.37, 20.779], [3.246, 3.811, 18.057], [8.45, 9.094, 22.166], [6.696, 6.506, 21.067], [8.352, 10.527, 16.602], [1.042, 1.933, 14.408], [3.196, 1.257, 21.062], [6.686, 5.139, 22.543], [1.453, 10.342, 20.579], [1.1, 1.344, 17.072], [4.943, 3.845, 22.168], [8.426, 8.126, 17.394], [-0.025, 6.305, 18.937], [5.02, 10.845, 18.389], [8.437, 5.094, 20.585], [6.701, 7.947, 22.594], [1.443, 5.092, 20.582], [3.139, 5.712, 15.376], [10.189, 5.139, 22.539], [3.192, 5.142, 22.54], [0.328, 3.506, 18.333], [10.037, 7.951, 15.086], [6.778, 1.033, 18.963], [8.823, 5.466, 16.778], [1.457, 6.051, 16.796], [2.603, 3.697, 15.412], [7.922, 4.159, 16.345], [0.995, 3.769, 14.14], [3.477, 9.304, 15.126], [10.174, 2.142, 17.662], [2.627, 7.738, 15.02], [0.899, 9.141, 11.391], [4.65, 1.678, 11.677], [0.75, 3.926, 12.404], [7.115, 7.292, 14.98]]}, "run_times": ["melt and quench of 2 cells with the learned potential PET-MAD, 64 runs (158 atoms): 4,164 to 5,514 s each on 4 vCPUs (AMD EPYC).", "r²SCAN relaxation, 128 runs (158 atoms): 107 to 878 s each on 16 vCPUs (AMD EPYC, Intel Xeon).", "HSE06 single point, 4 runs (158 atoms): 490 to 1,251 s each on 16 vCPUs (AMD EPYC, Intel Xeon)."]}